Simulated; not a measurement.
{"formula": "Li2Ag2MgF6", "space_group": "C2/m", "property": "electric field gradients and quadrupole couplings", "method": {"name": "r²SCAN", "program": "dft", "known_error": "In our tests on 74 crystals, 83 quadrupole couplings of various elements lay typically 10% from the measured ones, and within 25% four times in five, though small ones can be far off."}, "notes": ["The gradients are for atoms at rest. Vzz is the tensor's principal value of largest size. A coupling is the size of eQVzz/h, for the isotope's tabulated quadrupole moment Q (Stone, IAEA, INDC(NDS)-0833, 2021). A site's number counts its element's sites in the structure's order.", "The remaining notes are on the crystal's structure and ground state.", "r²SCAN puts Cu's and Ag's filled d levels too high, so such a compound's gap is typically 1 to 2 eV too narrow, and can close."], "caution": "Some of these results are doubtful; see the notes after them.", "values": {"sites": {"Li": {"Vzz_1e21_V_per_m2": 0.024, "asymmetry": 0.56, "isotope": "7Li", "quadrupole_coupling_size_MHz": 0.023, "highest_NQR_line_MHz": 0.012}, "Ag": {"Vzz_1e21_V_per_m2": -6.59, "asymmetry": 0.65}, "Mg": {"Vzz_1e21_V_per_m2": 0.56, "asymmetry": 0.1, "Vzz_axis": "at 68° to its shortest bond (to F)", "isotope": "25Mg", "quadrupole_coupling_size_MHz": 2.68, "highest_NQR_line_MHz": 0.803}, "F1": {"Vzz_1e21_V_per_m2": 2.08, "asymmetry": 0.23}, "F2": {"Vzz_1e21_V_per_m2": 3.62, "asymmetry": 0.83}}}, "structure": {"cell": {"a": 5.143, "b": 8.777, "c": 6.088, "beta": 109.1}, "sites": [["Li", "4g", 0, 0.3353, 0], ["Ag", "4h", 0, 0.174, 0.5], ["Mg", "2a", 0, 0, 0], ["F", "4i", 0.2524, 0, 0.8163], ["F", "8j", 0.2289, 0.1664, 0.1853]], "relaxed_in": "r²SCAN", "starting_structure": "a calculated one from the Alexandria database"}, "ground_state": {"method": "r²SCAN", "program": "dft", "energy_above_hull_meV_per_atom": 41, "magnetic_order": "none"}, "notes_on_the_results": {"notes": ["Where the asymmetry is near 1, Vzz's sign and axis say little."]}, "run_times": {"this_property": ["r²SCAN single point with electric field gradients (11 atoms, 294 k-points): 23 s on 4 vCPUs (Intel Xeon)."]}}